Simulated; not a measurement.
{"material": "amorphous As₁₄Ge₁₁Se₄₈Te₂₇", "family": "selector and phase-change alloys", "design": {"base": "Se", "second": "Ge", "second_percent": 11, "third": "As", "third_percent": 14, "fourth": "Te", "fourth_percent": 27}, "nominal_atomic_percent": {"As": 14.0, "Ge": 11.0, "Se": 48.0, "Te": 27.0}, "method": "A learned potential (a NEP) cooled 6 melts of about 100 atoms (starting temperature 1200 K) at 0.7 K/ps, under 0.3 GPa, and another, PET-MAD, annealed them. r²SCAN+rVV10 then relaxed each glass's atoms and volume at 0 K. The melts were cooled under a load, which was chosen to bring six trial glasses near their measured densities. So fast a quench leaves more disorder than a real glass has, and the composition may really crystallise or unmix. The cells were relaxed in r²SCAN+rVV10 at one k-point, without spin, first by VASP and then more tightly by our DFT code, which moved a cell's atoms by up to 1.23 Å. The density, the neighbours, the spectrum and HSE06's levels are our DFT code's, of the cells as it left them. The moduli, the formation energy and any dielectric constant are VASP's, of the cells as VASP had left them. A cell counts as relaxed if no force is over 0.15 eV/Å. A learned potential proposes how the ions follow a strain or a field, and directions in which it slides are pinned. That can leave one cell's modulus a fifth too high. The moduli are Voigt's averages, an upper bound. Neighbours are counted within 0.4 Å of the sum of their covalent radii but not across four-membered rings, and their means are over the atoms. The mean bond length averages each kind of bond's median. The formation energy is from the elements' crystals and molecules, whose runs had their own cutoff and k-meshes, with no correction. The electrons' responses are plain r²SCAN's. The spectrum is our DFT code's, of independent electrons on a 2×2×2 mesh, with the empty bands raised by HSE06's shift. Tauc's line is fitted where α is 100,000 to 400,000 per cm. The index is at 1550 nm, from that spectrum alone. The index leaves out the defects' absorption, below the Tauc gap or under 0.25 eV in r²SCAN. From that cut up to the foot of the range of Tauc's fit, or to 0.2 eV above the cut if that is higher, ε₂ is capped by a curve of Tauc's form, (1 − cut/E)², which is scaled to meet the spectrum there, so that ε₂ falls to zero with no step. That shape is a choice. The index's standard error holds the cut and the cap still. A nearly gapless cell's index can be a fifth from the others'. In plain r²SCAN the mean gap of the cells is 0.63 eV at Γ, but 0.51 eV on the spectrum's mesh, so a gap at Γ can overstate a cell's band gap.", "check_against_measurements": {"summary": "Against measurements on chalcogenide films and glasses, this method's mean error, and its root-mean-square error in a change, were: density 3% low and 4% (32 cases, and 1 with no value); Young's modulus 14% low and 20% (32 cases); index 7% high and 11% (18 cases); dielectric constant κ 4% high and 24% (8 cases, and 2 with no value); Tauc gap 22% low and 29% (27 cases). Over amorphous materials of all sorts, they were 1% high and 2% for 50 bond lengths, and 1% high and 13% for 53 coordination numbers. Between like materials the Tauc gap did no better than predicting no change. There were too few cases to judge dielectric constant κ. No formation energy or thermal conductivity was compared. The check didn't have the cap on the spectrum, or our DFT code's relaxation, spectra and levels, so the errors with those are untested.", "properties": {"density": {"bar": "met", "least_change_taken_as_resolved": "10%"}, "Young's modulus": {"bar": "missed, with an error in a change of 20%, against a bar of 13% and 44% for predicting no change", "least_change_taken_as_resolved": "22%"}, "refractive index": {"bar": "missed, with an error in a change of 11%, against a bar of 3.5% and 22% for predicting no change", "least_change_taken_as_resolved": "13%"}, "mean bond length": {"bar": "missed, with an error in a change of 2.7% among films, against a bar of 2% and 22% for predicting no change", "least_change_taken_as_resolved": "4%"}, "mean coordination number": {"bar": "missed, with an error in a change of 13% (15% among films), against a bar of 10% and 69% for predicting no change", "least_change_taken_as_resolved": "17%"}}, "failed": {"Tauc gap, between like materials": "an error in a change of 29%, against a bar of 9% and 24% for predicting no change"}}, "density_g_per_cm3": {"mean": 4.707, "standard_error": 0.029, "cells": 6}, "youngs_modulus_gpa": null, "refractive_index": {"mean": 3.018, "standard_error": 0.03, "cells": 6}, "static_dielectric_constant": {"mean": 13.478, "standard_error": 0.271, "cells": 2}, "tauc_gap_ev": {"mean": 1.2, "standard_error": 0.053, "cells": 6}, "mean_coordination": {"mean": 2.39, "standard_error": 0.01, "cells": 6}, "mean_bond_length_angstrom": {"mean": 2.489, "standard_error": 0.002, "cells": 6}, "formation_energy_ev_per_atom": {"mean": -0.037, "standard_error": 0.003, "cells": 6}, "reuss_lower_bound_on_youngs_modulus_gpa": null, "neighbours": {"As": {"As": {"number": 0.095, "median_distance_angstrom": 2.523}, "Ge": {"number": 0.024, "median_distance_angstrom": 2.492}, "Se": {"number": 2.452, "median_distance_angstrom": 2.427}, "Te": {"number": 0.452, "median_distance_angstrom": 2.654}}, "Ge": {"As": {"number": 0.03, "median_distance_angstrom": 2.492}, "Se": {"number": 3.636, "median_distance_angstrom": 2.379}, "Te": {"number": 0.333, "median_distance_angstrom": 2.615}}, "Se": {"As": {"number": 0.715, "median_distance_angstrom": 2.427}, "Ge": {"number": 0.833, "median_distance_angstrom": 2.379}, "Se": {"number": 0.09, "median_distance_angstrom": 2.378}, "Te": {"number": 0.354, "median_distance_angstrom": 2.553}}, "Te": {"As": {"number": 0.235, "median_distance_angstrom": 2.654}, "Ge": {"number": 0.136, "median_distance_angstrom": 2.615}, "Se": {"number": 0.63, "median_distance_angstrom": 2.553}, "Te": {"number": 1.111, "median_distance_angstrom": 2.769}}}, "spectrum": {"note": "Near and below the gap it includes the defect states that so fast a quench leaves. There one cell's transition can dominate, and so coarse a mesh can exaggerate it. Points that those lowest transitions dominate are left out.", "photon_energy_ev": [0.2, 1.2, 1.7, 2.2, 2.7, 3.2, 3.7, 4.2], "epsilon_2": [0.0, 1.036, 2.684, 6.047, 8.795, 9.661, 9.349, 8.605]}, "each_cells_hse06_gap_between_levels_at_gamma_ev": [0.747, 0.953, 0.494, 0.581, 1.511, 1.362], "hse06_shift_of_the_spectrum_ev": 0.425, "each_cells_refractive_index": [2.956, 3.108, 3.001, 2.992, 2.941, 3.103], "notes_on_the_results": {"why_null": "Values of youngs_modulus_gpa and reuss_lower_bound_on_youngs_modulus_gpa that aren't known to be sound are left out.", "remarks": ["Cell 1 gave no response to a field. As VASP had left it, its gap in r²SCAN is under 0.25 eV on the spectrum's finer mesh, which is too narrow for a finite field, and its response is left out.", "Cell 3 gave no response to a field. As VASP had left it, its gap in r²SCAN is under 0.25 eV, which is too narrow for a finite field.", "HSE06's highest filled and lowest empty levels at Γ may be a defect's.", "HSE06's shift is how much further apart it puts the six levels on each side of the gap, on average, than r²SCAN does.", "Tauc's line is fitted to the cells' mean r²SCAN spectrum of independent electrons, raised by HSE06's shift, where α is 100,000 to 400,000 cm⁻¹.", "The cells that have a spectrum have a mean density of 4.707 g/cm³.", "The index depends on the place and the shape of its cut. With a linear ramp from 0.2 eV below the cut to 0.2 eV above it, in place of the cap, it would be 3.050."]}, "run_times": ["melt and quench on a learned NEP in LAMMPS, and an anneal on PET-MAD-S 1.6, 6 runs (100 atoms): 974 to 1,105 s each on 4 vCPUs (AMD EPYC).", "r²SCAN+rVV10 relaxation in our DFT code, 6 runs (100 atoms): 102 to 392 s each on 8 vCPUs (AMD EPYC).", "r²SCAN optical spectrum and HSE06 levels in our DFT code, 6 runs (100 atoms): 128 to 212 s each on 16 vCPUs (AMD EPYC, Intel Xeon)."]}